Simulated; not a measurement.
{"formula": "Li4RaP2", "space_group": "R-3m", "property": "electric field gradients and quadrupole couplings", "method": {"name": "r²SCAN", "program": "dft", "known_error": "In our tests on 74 crystals, 83 quadrupole couplings of various elements lay typically 10% from the measured ones, and within 25% four times in five, though small ones can be far off."}, "notes": ["The gradients are for atoms at rest. Vzz is the tensor's principal value of largest size. A coupling is the size of eQVzz/h, for the isotope's tabulated quadrupole moment Q (Stone, IAEA, INDC(NDS)-0833, 2021). A site's number counts its element's sites in the structure's order.", "We haven't compared a gradient at Ra with measurement, so the known error doesn't cover it.", "The values leave out spin–orbit coupling.", "The remaining notes are on the crystal's structure and ground state.", "Nearly all the compounds of Ra from which the hull is built are copies of like elements' compounds, so a missing competing phase is likelier than usual."], "values": {"sites": {"Li1": {"Vzz_1e21_V_per_m2": -0.076, "asymmetry": 0.0, "Vzz_axis": "along c (towards a neighbouring P)", "isotope": "7Li", "quadrupole_coupling_size_MHz": 0.074, "highest_NQR_line_MHz": 0.037}, "Li2": {"Vzz_1e21_V_per_m2": 0.33, "asymmetry": 0.0, "Vzz_axis": "along c", "isotope": "7Li", "quadrupole_coupling_size_MHz": 0.32, "highest_NQR_line_MHz": 0.16}, "Ra": {"Vzz_1e21_V_per_m2": -23.1, "asymmetry": 0.0}, "P": {"Vzz_1e21_V_per_m2": 0.8, "asymmetry": 0.0}}}, "structure": {"cell": {"a": 4.391, "c": 25.132}, "sites": [["Li", "6c", 0, 0, 0.1389], ["Li", "6c", 0, 0, 0.4367], ["Ra", "3a", 0, 0, 0], ["P", "6c", 0, 0, 0.2399]], "relaxed_in": "r²SCAN", "starting_structure": "a guess, made by putting other elements into another crystal's structure, with its cell estimated from like compounds, by learned potentials and a fit to DFT's volumes"}, "ground_state": {"method": "r²SCAN", "program": "dft", "energy_above_hull_meV_per_atom": 0, "magnetic_order": "none"}, "notes_on_the_results": {"notes": ["The remaining notes are on the crystal's structure and ground state.", "At its size, the gap in r²SCAN is typically 20 to 40% too narrow, by our tests, and can be under half the real one."]}, "run_times": {"this_property": ["r²SCAN single point with electric field gradients (7 atoms, 338 k-points): 11 s on 4 vCPUs (Intel Xeon)."]}}